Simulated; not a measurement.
{"formula": "C10H8CuN2O6V2", "space_group": "P-1", "property": "electric field gradients and quadrupole couplings", "method": {"name": "r²SCAN+rVV10", "program": "dft", "known_error": "In our tests on 74 crystals, none a known magnet or with a U, 83 quadrupole couplings lay typically 10% from the measured ones, but small ones can be far off, and in four salts with nearly degenerate d orbitals Fe's Mössbauer splittings were mostly 1.6 to 3 times too large."}, "notes": ["The gradients are for atoms at rest. Vzz is the tensor's principal value of largest size. A coupling is the size of eQVzz/h, for the isotope's tabulated quadrupole moment Q (Stone, IAEA, INDC(NDS)-0833, 2021). A site's number counts its element's sites in the structure's order.", "The gradients are those of the magnetic state, whose order, uneven filling of the orbitals or slight distortion can give a site a gradient or an asymmetry that the structure's symmetry forbids. Where it makes a site's atoms differ, the largest is given. An NQR line leaves out the hyperfine field of that order, which would split it.", "Our tests had no ²H, and no ¹⁴N in a molecule. Where water or a CH₃, NH₃ or NH₄ group turns, a measured coupling is an average, and can be far smaller.", "The remaining notes are on the crystal's structure and ground state.", "r²SCAN binds monovalent Cu in oxides too weakly against divalent Cu and the metal, by about 0.1 eV for each Cu atom in our test against measurement. So it makes Cu₂O unstable against CuO and Cu, though the real one is stable.", "Without a U, the gap in r²SCAN+rVV10 of a compound with moments on an open d shell can be several times too narrow.", "r²SCAN+rVV10 can choose the wrong magnetic order, or give one to a crystal that really has none."], "caution": "Some of these results are doubtful; see the notes after them.", "values": {"sites": {"N1": {"Vzz_1e21_V_per_m2": -5.61, "asymmetry": 0.02, "isotope": "14N", "quadrupole_coupling_size_MHz": 2.77, "highest_NQR_line_MHz": 2.1}, "N2": {"Vzz_1e21_V_per_m2": -5.22, "asymmetry": 0.04, "isotope": "14N", "quadrupole_coupling_size_MHz": 2.58, "highest_NQR_line_MHz": 1.96}, "H1": {"Vzz_1e21_V_per_m2": 2.75, "asymmetry": 0.05, "isotope": "2H", "quadrupole_coupling_size_MHz": 0.19, "highest_NQR_line_MHz": 0.145}, "H2": {"Vzz_1e21_V_per_m2": 2.77, "asymmetry": 0.08, "isotope": "2H", "quadrupole_coupling_size_MHz": 0.192, "highest_NQR_line_MHz": 0.148}, "H3": {"Vzz_1e21_V_per_m2": 2.73, "asymmetry": 0.06, "isotope": "2H", "quadrupole_coupling_size_MHz": 0.188, "highest_NQR_line_MHz": 0.144}, "H4": {"Vzz_1e21_V_per_m2": 2.76, "asymmetry": 0.06, "isotope": "2H", "quadrupole_coupling_size_MHz": 0.191, "highest_NQR_line_MHz": 0.146}, "H5": {"Vzz_1e21_V_per_m2": 2.66, "asymmetry": 0.07, "isotope": "2H", "quadrupole_coupling_size_MHz": 0.184, "highest_NQR_line_MHz": 0.141}, "H6": {"Vzz_1e21_V_per_m2": 2.79, "asymmetry": 0.09, "isotope": "2H", "quadrupole_coupling_size_MHz": 0.193, "highest_NQR_line_MHz": 0.149}, "H7": {"Vzz_1e21_V_per_m2": 2.81, "asymmetry": 0.05, "isotope": "2H", "quadrupole_coupling_size_MHz": 0.194, "highest_NQR_line_MHz": 0.148}, "H8": {"Vzz_1e21_V_per_m2": 2.87, "asymmetry": 0.03, "isotope": "2H", "quadrupole_coupling_size_MHz": 0.198, "highest_NQR_line_MHz": 0.15}, "Cu": {"Vzz_1e21_V_per_m2": 13.8, "asymmetry": 0.79, "Vzz_axis": "along its bonds to N and O", "isotope": "63Cu", "quadrupole_coupling_size_MHz": 73.3, "highest_NQR_line_MHz": 40.2}, "V1": {"Vzz_1e21_V_per_m2": -2.75, "asymmetry": 0.65, "isotope": "51V", "quadrupole_coupling_size_MHz": 3.46, "highest_NQR_line_MHz": 0.708}, "V2": {"Vzz_1e21_V_per_m2": 3.57, "asymmetry": 0.81, "isotope": "51V", "quadrupole_coupling_size_MHz": 4.49, "highest_NQR_line_MHz": 0.895}, "C1": {"Vzz_1e21_V_per_m2": -2.32, "asymmetry": 0.91}, "C2": {"Vzz_1e21_V_per_m2": 3.27, "asymmetry": 0.22}, "C3": {"Vzz_1e21_V_per_m2": 4.14, "asymmetry": 0.05}, "C4": {"Vzz_1e21_V_per_m2": -2.3, "asymmetry": 0.96}, "C5": {"Vzz_1e21_V_per_m2": 3.36, "asymmetry": 0.18}, "C6": {"Vzz_1e21_V_per_m2": 3.24, "asymmetry": 0.94}, "C7": {"Vzz_1e21_V_per_m2": 3.31, "asymmetry": 0.96}, "C8": {"Vzz_1e21_V_per_m2": 3.06, "asymmetry": 0.23}, "C9": {"Vzz_1e21_V_per_m2": 3.37, "asymmetry": 0.13}, "C10": {"Vzz_1e21_V_per_m2": 3.91, "asymmetry": 0.06}, "O1": {"Vzz_1e21_V_per_m2": 4.18, "asymmetry": 0.79, "isotope": "17O", "quadrupole_coupling_size_MHz": 2.59, "highest_NQR_line_MHz": 0.708}, "O2": {"Vzz_1e21_V_per_m2": -1.82, "asymmetry": 0.47, "isotope": "17O", "quadrupole_coupling_size_MHz": 1.13, "highest_NQR_line_MHz": 0.325}, "O3": {"Vzz_1e21_V_per_m2": 3.55, "asymmetry": 0.63, "isotope": "17O", "quadrupole_coupling_size_MHz": 2.2, "highest_NQR_line_MHz": 0.617}, "O4": {"Vzz_1e21_V_per_m2": 4.69, "asymmetry": 0.96, "isotope": "17O", "quadrupole_coupling_size_MHz": 2.9, "highest_NQR_line_MHz": 0.773}, "O5": {"Vzz_1e21_V_per_m2": 2.06, "asymmetry": 0.97, "isotope": "17O", "quadrupole_coupling_size_MHz": 1.27, "highest_NQR_line_MHz": 0.339}, "O6": {"Vzz_1e21_V_per_m2": 4.39, "asymmetry": 0.68, "isotope": "17O", "quadrupole_coupling_size_MHz": 2.72, "highest_NQR_line_MHz": 0.758}}}, "structure": {"cell": {"a": 7.877, "b": 8.06, "c": 10.194, "alpha": 72.03, "beta": 85.17, "gamma": 76.37}, "sites": [["N", "2i", 0.0969, 0.2638, 0.0739], ["N", "2i", 0.12, 0.9119, 0.77], ["H", "2i", 0.0917, 0.4168, 0.6765], ["H", "2i", 0.1279, 0.7468, 0.1887], ["H", "2i", 0.1834, 0.0488, 0.5723], ["H", "2i", 0.317, 0.4794, 0.8059], ["H", "2i", 0.3109, 0.3746, 0.0616], ["H", "2i", 0.3398, 0.8202, 0.061], ["H", "2i", 0.4596, 0.0976, 0.6426], ["H", "2i", 0.459, 0.0218, 0.1111], ["Cu", "2i", 0.0795, 0.1624, 0.2794], ["V", "2i", 0.2344, 0.7316, 0.4709], ["V", "2i", 0.372, 0.3861, 0.3484], ["C", "2i", 0.0276, 0.766, 0.994], ["C", "2i", 0.0307, 0.7153, 0.137], ["C", "2i", 0.0931, 0.3746, 0.7883], ["C", "2i", 0.1566, 0.8542, 0.9054], ["C", "2i", 0.2173, 0.4099, 0.8588], ["C", "2i", 0.2163, 0.3505, 0.0021], ["C", "2i", 0.2237, 0.0006, 0.6789], ["C", "2i", 0.3082, 0.8762, 0.9526], ["C", "2i", 0.3753, 0.0294, 0.7189], ["C", "2i", 0.4192, 0.963, 0.8572], ["O", "2i", 0.0573, 0.7854, 0.5622], ["O", "2i", 0.2295, 0.89, 0.3227], ["O", "2i", 0.2358, 0.5239, 0.4421], ["O", "2i", 0.2701, 0.2328, 0.3334], ["O", "2i", 0.4117, 0.51, 0.1965], ["O", "2i", 0.4269, 0.7117, 0.5595]], "relaxed_in": "r²SCAN+rVV10", "starting_structure": "a measured one from the Crystallography Open Database"}, "ground_state": {"method": "r²SCAN+rVV10", "program": "dft", "energy_above_hull_meV_per_atom": 198, "magnetic_order": "ferromagnetic", "kind_of_order_is_decided_in_this_method": false}, "notes_on_the_results": {"notes": ["By Löwdin's projections, Cu's d orbitals hold 9.26 electrons, and dxy + dx²−y² − (dxz + dyz)/2 − dz² is +0.49, with z along the axis of Vzz. These counts move charge from anions to cations, so they compare only between sites with like neighbours, and to about 0.03 electron. A positive imbalance makes Vzz more positive, but uneven p orbitals, which aren't counted, often outweigh it.", "Where the asymmetry is near 1, Vzz's sign and axis say little.", "The remaining notes are on the crystal's structure and ground state.", "Its volume ends 8% smaller than in the measured structure from which it began. The calculation leaves out thermal and zero-point expansion.", "The magnetic order is undecided, since the lowest states are too close to rank with confidence.", "The gap depends on the order: in r²SCAN+rVV10 and on the same k-points, another state, with opposed spins and no net moment, has a gap that is 0.16 eV wider."]}, "run_times": {"this_property": ["r²SCAN+rVV10 single point with electric field gradients (58 atoms, 75 k-points, spin-polarised): 96 s on 16 vCPUs (AMD EPYC).", "r²SCAN+rVV10 single point (58 atoms, 75 k-points, spin-polarised): 2.0 min on 16 vCPUs (AMD EPYC).", "Together these used 58 vCPU-minutes."]}}